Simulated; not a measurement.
{"formula": "La2GaAl2", "space_group": "C2/m", "property": "optical response and colour of a metal", "method": {"name": "r²SCAN", "program": "dft", "known_error": "In our tests on 21 metals, its reflectance near 633 nm missed the measured one by 4 percentage points in the median, but by 19 to 28 in copper, TiN and AuAl₂, and in an earlier test by 38 in VN."}, "notes": ["The spectrum is that of independent particles, without local fields or spin–orbit coupling. The free electrons' damping isn't calculated, but taken as 0.1 eV. The transitions between bands are smeared by 0.1 eV, and their lifetimes, which would smooth peaks and dips, are left out.", "A reflectance is a flat surface's at normal incidence, and the colour is that of its mirror reflection in daylight. They and ε are means over polarisations. The film is free-standing and has that mean ε, and the sunlight is AM1.5G. The sphere is far smaller than the wavelength, and a value for a range is a mean over photon energy.", "r²SCAN misplaces the f levels of La, so the transitions from or to them are unreliable.", "The lowest plasmon is taken as the first energy at which ε₁ rises through zero with an ε₂ under 2, or under 5 if that zero is sharp. The strongest peak of energy loss can lie far higher. Over 8 eV ε₁ often grazes zero, so the plasmon can be many eV wide, and another zero could have counted. Its energy hasn't been tested against measurement."], "structure": {"cell": {"a": 11.75, "b": 4.384, "c": 11.503, "beta": 117.31}, "sites": [["La", "4i", 0.1165, 0, 0.4076], ["La", "4i", 0.2866, 0, 0.8534], ["Ga", "4i", 0.4418, 0, 0.1877], ["Al", "4i", 0.033, 0, 0.9093], ["Al", "4i", 0.392, 0, 0.384]], "relaxed_in": "r²SCAN", "starting_structure": "a calculated one from the Alexandria database"}, "values": {"unscreened_plasma_energy_of_free_electrons_eV": 2.38, "least_unscreened_plasma_energy_over_polarisations_eV": 2.17, "polarisation_of_plasmon_and_onset": "in the direction in which the crystal conducts best", "lowest_plasmon_eV": 12.42, "interband_onset_eV": null, "reflectance_percent": {"450 nm": 53, "550 nm": 51, "633 nm": 51, "650 nm": 51}, "permittivity_at_633_nm": {"ε1": 2.6, "ε2": 20}, "interband_ε2": {"0.5 eV": 66, "0.75 eV": 36, "1 eV": 25, "1.25 eV": 20, "1.5 eV": 21, "2 eV": 19, "3 eV": 12, "5 eV": 8.8}, "colour_CIELAB": {"L*": 77, "a*": 0, "b*": -1, "C*": 1}, "sunlight_absorbed_by_an_opaque_piece_percent": 46, "daylight_through_a_10_nm_film_percent": 24, "width_of_hyperbolic_range_eV": 0.0, "absorption_of_a_small_sphere_in_water_um2_per_um3": {"400 to 700 nm": 17, "700 to 1350 nm": 6.1}, "mean_interband_ε2_from_800_to_2500_nm": 30}, "ground_state": {"method": "r²SCAN", "program": "dft", "energy_above_hull_meV_per_atom": 46, "magnetic_order": "none"}, "notes_on_the_results": {"notes": ["The free electrons' plasma energy is 2.38 eV (2.6 at 26° from c, 2.4 along b and 2.2 at 53° from a). The plasmon is given for light polarised in the direction in which the crystal conducts best. That polarisation's ε₁ first rises through zero at 0.26 eV, but with an ε₂ of 120 that is too damped to count as a plasmon. The lowest zero that is sharp, or has little loss, is the plasmon at 12.42 eV.", "For light polarised in the direction in which the crystal conducts best, the ε₂ of the transitions between bands is already over 1 at 0.3 eV, the lowest energy that is looked at, so no onset is given. A clear window, in which it stays under 1 just above the plasmon, is looked for only where the plasmon lies under 5 eV.", "At 633 nm, by axis, ε is −0.15 + 18i at 15° from c, 3.5 + 20i at 43° from a and 4.5 + 21i along b.", "The absorption of a small sphere of it in water has no strong, clear peak between 0.5 and 5 eV, but rises to 60 μm² per μm³ by 5 eV. The sphere's plasmon needs ε₁ near −3.5 and a small ε₂.", "From 3.31 eV to 4.80 eV, ε₁ is negative for one polarisation and positive for another, and that is the widest of several such stretches. But to count as hyperbolic it has to be larger in size than ε₂ in both, and no such range is 0.05 eV wide. Within that stretch it comes nearest at 3.60 eV, where ε is −1.8 + 7.5i along b and 1.1 + 9.2i at 53° from a."]}, "run_times": {"this_property": ["r²SCAN single point with independent-particle optics (10 atoms, 240 k-points, 120-point k-mesh for the optics, 163 bands, k·p interpolation between the k-points): 52 s on 16 vCPUs (AMD EPYC)."]}}